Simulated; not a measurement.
{"formula": "BaGdCuTe3", "space_group": "Cmcm", "property": "magnetic ordering temperature, exchange couplings and magnons", "method": {"name": "r²SCAN+rVV10 fit to collinear orders' energies, with a classical Monte Carlo", "program": "The DFT code and UppASD 6.0.2", "known_error": "Our tests had too few crystals with such spins to give its error."}, "notes": ["These values belong to the calculated collinear order, which may well not be the real one, and another order would have others.", "The couplings are from the energies of collinear orders, with the relaxed crystal held. 12 runs were made, in cells of up to 24 atoms. The k-meshes have 32 to 81 points.", "The Curie–Weiss temperature is much rougher than an ordering temperature, and can have the wrong sign where couplings compete.", "A coupling's neighbours are the number of such pairs that an atom of its first site has, on average.", "With the same couplings, quantum spins S would have mean-field and Curie–Weiss temperatures (S + 1)/S times as large as these classical ones.", "The model leaves out the spins' dipolar energy, which matters where they order at a few kelvin.", "The values leave out spin–orbit coupling.", "The remaining notes are on the crystal's structure and ground state.", "Without spin–orbit coupling, a narrow gap in r²SCAN+rVV10 of a compound of Sb, Te, Hg or Tl can be too wide as well as too narrow.", "With spin–orbit coupling a gap in r²SCAN+rVV10 is usually too narrow, so it needn't be nearer the real one than the gap without.", "r²SCAN+rVV10 can choose the wrong magnetic order, or give one to a crystal that really has none."], "caution": "Some of these results are doubtful; see the notes after them.", "structure": {"cell": {"a": 4.427, "b": 14.799, "c": 11.428}, "sites": [["Ba", "4c", 0, 0.2513, 0.25], ["Gd", "4a", 0, 0, 0], ["Cu", "4c", 0, 0.5331, 0.25], ["Te", "4c", 0, 0.9306, 0.25], ["Te", "8f", 0, 0.3618, 0.5633]], "relaxed_in": "r²SCAN+rVV10", "starting_structure": "a calculated one from the Materials Project"}, "values": {"neel_temperature_K": null, "mean_field_temperature_K": null, "curie_weiss_temperature_K": -3.5, "model_keeps_the_order": null, "magnon_bandwidth_meV": null, "mean_spins_with_what_they_induce_μB": {"Gd": 7.0}, "chief_couplings": [{"pair": "Gd–Gd", "distance_Å": 4.43, "neighbours": 2, "spins": "parallel", "J_meV": -0.06}, {"pair": "Gd–Gd", "distance_Å": 5.71, "neighbours": 2, "spins": "opposed", "J_meV": -0.34}, {"pair": "Gd–Gd", "distance_Å": 7.23, "neighbours": 4, "spins": "opposed", "J_meV": -0.03}]}, "ground_state": {"method": "r²SCAN+rVV10", "program": "dft", "energy_above_hull_meV_per_atom": 0, "magnetic_order": "antiferromagnetic", "kind_of_order_is_decided_in_this_method": false}, "notes_on_the_results": {"notes": ["They are fitted to E = −Σ J e·e over pairs of unit vectors, so a positive J favours parallel spins. There are 4 couplings, out to 7.7 Å, which take in those of longer bonds. Of the couplings, 1 is too small to tell from none, and taken as none. The fit misses the energies by 0.03 meV per spin, where those energies span 0.84 meV per spin. So large a misfit could hide weak couplings that matter, so the results are rough.", "All of one atom's couplings add up to: Gd +0.68 meV. In such a sum each counts as positive where it favours this order. In the model, parallel spins lie 0.79 meV per spin above this order, with the structure held.", "Cooled in UppASD, the model ends in a spiral or canted state, 0.01 meV per spin below this order. That gain is 1.6% of the cooled state's energy. In that state the Gd–Gd pairs at 4.43 Å that are parallel in this order have a mean cosine of −1.00, and the Gd–Gd pairs at 7.23 Å that are opposed in this order have a mean cosine of +1.00. The gain is under twice what the fit misses its own energies by, so it doesn't show which state is really lower.", "In a classical Monte Carlo (UppASD) the cooled state orders at 0.24 K, against 2.7 K in mean field. Since that state isn't the collinear order that was calculated, neither of its temperatures is given as a value. In two directions or three the order has next to no stiffness against a slow twist, since its couplings are weak there, or cancel. The Monte Carlo's figure then rests on what little holds the order together, and on the shape of the sample that was simulated, so it isn't given as a value. Whether and where the real crystal orders would also depend on quantum fluctuations and on the anisotropy, which is left out.", "The remaining notes are on the crystal's structure and ground state.", "The magnetic order is undecided, since the lowest states are too close to rank with confidence.", "The gap depends on the order: in r²SCAN+rVV10 and on the same k-points, another state, with a net moment of 7.0 μB per formula unit, has a gap that is 0.20 eV narrower."]}, "run_times": {"this_property": ["r²SCAN+rVV10 single point, 12 runs (spin-polarised): from 14 s (12 atoms, 81 k-points) to 55 s (24 atoms, 32 k-points) on 16 vCPUs (AMD EPYC), summing to 6.0 min.", "UppASD, classical Heisenberg Monte Carlo temperature scan with the model's ground state (2 spins and 8 couplings per cell, supercells of some thousands of spins): 50 s on 16 vCPUs (Intel Xeon).", "Together these used 1.8 vCPU-hours."]}}